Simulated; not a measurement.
{"formula": "La5AlSe4", "space_group": "I4/m", "property": "relaxed structure and formation energy", "method": {"name": "r²SCAN+rVV10", "program": "dft"}, "notes": ["A learned potential took the relaxation's first steps, and DFT finished it. No distortion of lower symmetry was looked for, except any that an order of spins or orbitals brings, so the crystal may be unstable against one.", "The hull is built from a list of measured and predicted phases of these elements, in the same method. Most of those were relaxed by a learned potential and then loosely by DFT, which in a few left the potential's cell as it was.", "The states at the Fermi level are averaged over about 0.1 eV.", "A label such as La1 counts that element's sites, in the structure's order.", "The formation energy is relative to double hcp La, fcc Al and trigonal Se.", "Our list of phases has no other structure of this formula, so none was compared."], "values": {"formation_energy_eV_per_atom": -1.879, "energy_above_hull_meV_per_atom": 34, "cohesive_energy_eV_per_atom": 5.45, "band_gap_eV": 0.0, "states_at_fermi_level_per_eV_per_atom": 0.41, "unenhanced_sommerfeld_coefficient_mJ_per_K2_per_mol_of_atoms": 0.96, "density_g_per_cm3": 5.91, "volume_Å3_per_atom": 29.14, "magnetic_order": "none", "dimensions_of_bonding": 3, "is_polar": false, "nearest_neighbours_Å": {"La–Al": 3.07, "La–Se": 3.07}, "neighbours": {"La1": "2 Al at 3.07 Å and 4 Se at 3.10 Å", "La2": "5 Se (4 at 3.07 and 1 at 3.08 Å) and 1 Al at 3.10 Å", "Al": "6 La (2 at 3.07 and 4 at 3.10 Å) [octahedron]", "Se": "6 La (4 at 3.07, 1 at 3.08 and 1 at 3.10 Å)"}, "lowest_mixture_of_other_formulas": [{"formula": "LaSe", "space_group": "Fm-3m", "share_of_atoms": 0.8, "formation_energy_eV_per_atom": -2.274, "structure_is_from": "the Materials Project"}, {"formula": "LaAl", "space_group": "Cmcm", "share_of_atoms": 0.2, "formation_energy_eV_per_atom": -0.467, "structure_is_from": "the Materials Project"}], "energy_above_that_mixture_meV_per_atom": 34}, "structure": {"cell": {"a": 9.748, "c": 6.132}, "sites": [["La", "2a", 0, 0, 0], ["La", "8h", 0.1985, 0.3995, 0], ["Al", "2b", 0, 0, 0.5], ["Se", "8h", 0.1009, 0.6986, 0]], "relaxed_in": "r²SCAN+rVV10", "before_relaxation": {"source": "a guess, made by putting other elements into a known structure and scaling its cell", "space_group": "I4/m", "cell": {"a": 9.76, "c": 6.142}, "sites": [["La", "2a", 0, 0, 0], ["La", "8h", 0.2007, 0.4005, 0], ["Al", "2b", 0, 0, 0.5], ["Se", "8h", 0.1002, 0.6991, 0]]}}, "notes_on_the_results": {"notes": ["Through its 4 Se, La1 shares edges with 4 La, and corners with 12 La (La–Se–La 90 to 180°). Through its 5 Se, La2 shares edges with 8 La, and corners with 9 La (La–Se–La 90 to 180°). That count leaves out Al.", "No lower state came from starting with parallel spins."], "on_the_method": {"known_error": "On compounds with a large volume per atom in our tests, it missed measured formation enthalpies by 0.06 eV per atom and volumes by 1.7% on average. Its competing phases and elements may have used any of our builds. Put on one zero, their energies agreed within 0.13 meV per atom in nine of ten, but about one magnetic run in fifty ended in another state."}}, "run_times": {"relaxation_and_ground_state": ["The learned potential PET-MAD, first guess at the structure, which DFT may not use (10 atoms): 12 s on 4 vCPUs (AMD EPYC).", "r²SCAN+rVV10 single point, 2 runs (10 atoms): 11 s (108 k-points, light settings) and 27 s (32 k-points, spin-polarised) on 4 vCPUs (AMD EPYC).", "r²SCAN+rVV10 single point, 3 runs (10 atoms): from 6 s (108 k-points, spin-polarised, light settings) to 9 s (320 k-points) on 16 vCPUs (AMD EPYC), summing to 22 s.", "r²SCAN+rVV10 relaxation (10 atoms, 160 k-points, 5 steps): 10 s on 16 vCPUs (AMD EPYC).", "r²SCAN+rVV10 single point with band energies (10 atoms, 160 k-points, bands at 112 k-points): 14 s on 16 vCPUs (AMD EPYC).", "Together these used 16 vCPU-minutes."]}}